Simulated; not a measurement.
{"formula": "Sc4ZrPt5", "space_group": "P4/mmm", "property": "Bader charges", "method": {"name": "r²SCAN, with Bader's analysis of the density", "program": "our DFT code", "known_error": "In our tests on over 100 crystals, our DFT code's and VASP's mean charges of an element differed by 0.01 e in the median, and by about 0.3 e at most, in perchlorates, where our DFT code's match a calculation with all the electrons."}, "notes": ["A Bader charge is not an oxidation state: in a salt it's usually smaller, and in an alloy it also counts how the atoms share the space.", "Our own script averages the atoms' charges, and gives any maximum of the density on a bond between two like atoms of a non-metal or metalloid to those atoms.", "Electrons between the atoms, as in an electride, count as an atom's unless the density has a maximum there.", "The values leave out spin–orbit coupling."], "values": {"mean_charges_e": {"Sc": 1.68, "Zr": 1.73, "Pt": -1.69}, "mean_basin_volumes_Å3": {"Sc": 10.1, "Zr": 13.3, "Pt": 25.1}}, "structure": {"cell": {"a": 3.282, "c": 16.603}, "sites": [["Sc", "2g", 0, 0, 0.2039], ["Sc", "2g", 0, 0, 0.4011], ["Zr", "1a", 0, 0, 0], ["Pt", "1d", 0.5, 0.5, 0.5], ["Pt", "2h", 0.5, 0.5, 0.104], ["Pt", "2h", 0.5, 0.5, 0.3032]], "relaxed_in": "r²SCAN", "starting_structure": "a calculated one from the Alexandria database"}, "ground_state": {"method": "r²SCAN", "program": "our DFT code", "energy_above_hull_meV_per_atom": 62, "magnetic_order": "none"}, "run_times": {"this_property": ["Our DFT code, r²SCAN single point with Bader charges (10 atoms, 484 k-points): 26 s on 4 vCPUs (AMD EPYC)."]}}